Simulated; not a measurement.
{"material": "amorphous Ga₀.₇Tb₀.₃O₁.₅ on 4H-SiC", "family": "amorphous insulators on GaN and silicon carbide", "design": {"channel": "4H-SiC", "host": "Ga", "guest": "Tb", "share": 0.3, "nitrogen": 0}, "what": "one cell of amorphous Ga₀.₇Tb₀.₃O₁.₅", "formula": "Ga32Tb14O69", "method": "Quenched from the melt with the learned potential PET-MAD, which also gave the vibrations, and relaxed with its cell in r²SCAN (our DFT code). The gap with vibrations is from one snapshot, so its difference from the gap at rest is noisy. A gap is at Γ. It passes over one filled level for every 20 anions, and up to as many empty ones that are spread over fewer than ten atoms. The optical permittivity is from r²SCAN in VASP.", "check_against_measurements": {"summary": "Barriers for holes were compared with 18 photoemission values from three groups, mostly of simple oxides on GaN. A change of insulator within one group's values was 0.63 eV off, against 1.03 eV for predicting no change, but among the metal oxides alone it was hardly better than predicting no change. Barriers for electrons failed the same check (1.6 eV off, no better than no change), and oxynitrides, the interface's own dipole and the other properties are unchecked.", "properties": {"barrier for holes": {"bar": "missed, with an error in a change of 0.63 eV, where 0.5 was allowed and predicting no change gives 1.03", "least_change_taken_as_resolved": "0.65 eV"}}, "failed": {"barrier for electrons": "an error in a change of 1.63 eV, against a bar of 0.50 and 1.60 for predicting no change"}}, "known_limit": "Against 12 measured cases on GaN and SiC, ten of this method's conduction edges were within about 0.8 eV, as often high as low. MgO's was about 3 eV too low, and that of an oxide of Al and Ti 1.5 eV too high. So a change in the barrier for electrons between insulators was no better than predicting none. Where our DFT code holds a lanthanide's 4f shell in the core, it uses pslibrary's PAW files with an added f projector. That projector was set by agreement with VASP, so a repeat in VASP isn't wholly independent.", "caveats": ["The learned potential treated Tb as Y. DFT has Tb with its 4f shell in the core, so the edges leave out any 4f levels.", "By our own rule, a cell is partly crystallised if its cations' strongest Bragg peak is over half a perfect crystal's. Glassy ones have 0.15 to 0.4 of it, and some lie between.", "The hybrid's gaps of these glasses can miss those of real films by about 2 eV either way. Silica's is 9.9 eV against a measured 8.9 (Afanas'ev and Stesmans, 2000), and MgO's barriers on GaN are 2.3 eV for holes and 0.1 for electrons, against a measured 1.2 and 2.8 (Supardan and colleagues, 2019)."], "quench_ps": 13.8, "partly_crystallised": false, "density_g_cm3": 5.819, "optical_permittivity_zz": 3.384, "gap_ev": {"r2scan": 3.203, "hse06": 4.311, "dielectric_dependent_pbe0": 5.492, "dielectric_dependent_pbe0_with_vibrations": 5.218}, "cations": {"Ga": {"anions_around": 4.188, "median_bond_angstrom": 1.857}, "Tb": {"anions_around": 6.5, "median_bond_angstrom": 2.325}}, "largest_force_left_ev_angstrom": 0.029, "structure_from_learned_potential": {"lattice_angstrom": [[11.692, 0.0, 0.0], [0.0, 11.692, 0.0], [0.0, 0.0, 11.692]], "sites_fractional": [["Tb", 0.8769, 0.5111, 0.4655], ["Ga", 0.4803, 0.7939, 0.5654], ["Ga", 0.1171, 0.5163, 0.2498], ["Ga", 0.3339, 0.1779, 0.5013], ["Ga", 0.2641, 0.9065, 0.4596], ["O", 0.22, 0.4049, 0.2987], ["O", 0.8776, 0.3639, 0.047], ["O", 0.5101, 0.4387, 0.6633], ["Ga", 0.9587, 0.3013, 0.1795], ["Tb", 0.5523, 0.4578, 0.0365], ["O", 0.363, 0.0624, 0.7845], ["O", 0.5696, 0.9746, 0.524], ["Ga", 0.3403, 0.3076, 0.2524], ["O", 0.5332, 0.2059, 0.8305], ["O", 0.1925, 0.5156, 0.983], ["O", 0.2972, 0.1804, 0.1723], ["O", 0.4837, 0.493, 0.4274], ["O", 0.4724, 0.1015, 0.0111], ["O", 0.5742, 0.6551, 0.2719], ["Ga", 0.3518, 0.5595, 0.4815], ["O", 0.1474, 0.6574, 0.1772], ["Ga", 0.4872, 0.9773, 0.3946], ["Ga", 0.1875, 0.5604, 0.6888], ["Ga", 0.6734, 0.7241, 0.3758], ["O", 0.9653, 0.2024, 0.6997], ["O", 0.7678, 0.1554, 0.9114], ["Tb", 0.5401, 0.0588, 0.6915], ["O", 0.9926, 0.4157, 0.5789], ["O", 0.3884, 0.6634, 0.5952], ["Ga", 0.7706, 0.4465, 0.7418], ["O", 0.5505, 0.8557, 0.0787], ["Ga", 0.6487, 0.9254, 0.1887], ["Ga", 0.1855, 0.1782, 0.0619], ["O", 0.3133, 0.5717, 0.7945], ["O", 0.4581, 0.4017, 0.196], ["O", 0.8391, 0.1919, 0.2248], ["O", 0.3383, 0.0408, 0.4201], ["Tb", 0.8229, 0.9532, 0.8103], ["O", 0.4629, 0.1978, 0.5901], ["Tb", 0.0328, 0.0646, 0.5659], ["O", 0.7835, 0.8523, 0.1325], ["Ga", 0.5468, 0.3525, 0.7865], ["O", 0.1245, 0.7848, 0.985], ["Ga", 0.2728, 0.4221, 0.8869], ["Ga", 0.337, 0.9099, 0.7994], ["O", 0.7652, 0.7911, 0.8899], ["O", 0.6447, 0.2921, 0.0751], ["O", 0.7389, 0.0671, 0.6714], ["O", 0.7522, 0.839, 0.6608], ["Ga", 0.8156, 0.2554, 0.3801], ["Ga", 0.3859, 0.1685, 0.8965], ["O", 0.694, 0.0604, 0.1109], ["O", 0.1748, 0.9316, 0.5804], ["O", 0.143, 0.4246, 0.7759], ["O", 0.2353, 0.4878, 0.5548], ["O", 0.6509, 0.2049, 0.3495], ["Ga", 0.8142, 0.2009, 0.6462], ["Tb", 0.0016, 0.4909, 0.9765], ["O", 0.4366, 0.4111, 0.8979], ["O", 0.2601, 0.2603, 0.9364], ["O", 0.6225, 0.9812, 0.856], ["O", 0.1773, 0.1951, 0.5241], ["O", 0.9999, 0.8672, 0.1988], ["O", 0.8556, 0.152, 0.4964], ["O", 0.4602, 0.871, 0.7019], ["Tb", 0.7616, 0.9574, 0.5113], ["O", 0.821, 0.682, 0.3987], ["O", 0.7444, 0.3897, 0.4316], ["Ga", 0.0122, 0.3522, 0.7192], ["Ga", 0.7846, 0.7308, 0.0314], ["Ga", 0.0946, 0.8357, 0.6834], ["O", 0.4311, 0.5999, 0.099], ["O", 0.3256, 0.6134, 0.3331], ["O", 0.961, 0.9713, 0.9551], ["O", 0.0478, 0.4294, 0.1434], ["O", 0.7855, 0.5646, 0.642], ["O", 0.9761, 0.9385, 0.6981], ["Ga", 0.539, 0.7098, 0.1278], ["Ga", 0.0327, 0.7502, 0.1033], ["Ga", 0.1114, 0.9353, 0.9369], ["Tb", 0.1233, 0.3621, 0.4557], ["O", 0.9222, 0.6514, 0.0488], ["O", 0.0374, 0.5718, 0.3737], ["O", 0.3929, 0.2776, 0.3954], ["Tb", 0.5745, 0.807, 0.8802], ["O", 0.173, 0.8172, 0.3712], ["O", 0.3845, 0.8203, 0.9192], ["O", 0.6517, 0.6373, 0.037], ["O", 0.0942, 0.6823, 0.6703], ["O", 0.6103, 0.715, 0.5219], ["O", 0.406, 0.8352, 0.4323], ["O", 0.0384, 0.176, 0.1131], ["Ga", 0.7001, 0.6941, 0.6558], ["Ga", 0.2572, 0.7379, 0.2696], ["Ga", 0.6761, 0.1958, 0.1971], ["Tb", 0.5628, 0.3321, 0.4844], ["O", 0.1826, 0.8944, 0.8016], ["O", 0.942, 0.9323, 0.4551], ["O", 0.6763, 0.413, 0.8734], ["O", 0.9616, 0.3319, 0.3448], ["O", 0.5122, 0.0044, 0.247], ["O", 0.7125, 0.3179, 0.6657], ["O", 0.3297, 0.8072, 0.1554], ["Ga", 0.4518, 0.5764, 0.7144], ["Ga", 0.6233, 0.1024, 0.9584], ["O", 0.5793, 0.6581, 0.7598], ["O", 0.2154, 0.0289, 0.0105], ["Ga", 0.7668, 0.3009, 0.9639], ["Tb", 0.9846, 0.7811, 0.3657], ["Ga", 0.4568, 0.5386, 0.2761], ["Tb", 0.3773, 0.9843, 0.1172], ["Tb", 0.9019, 0.0184, 0.1228], ["Tb", 0.2821, 0.6825, 0.0029], ["O", 0.906, 0.4194, 0.818], ["O", 0.6781, 0.8794, 0.3421]]}, "structure_after_r2scan": {"lattice_angstrom": [[11.309, 0.132, -0.223], [0.132, 11.652, -0.102], [-0.223, -0.102, 12.047]], "sites_fractional": [["Tb", 0.8924, 0.5279, 0.4769], ["Ga", 0.4827, 0.8023, 0.5685], ["Ga", 0.1095, 0.5335, 0.2477], ["Ga", 0.339, 0.1674, 0.489], ["Ga", 0.2587, 0.9031, 0.4456], ["O", 0.2121, 0.4151, 0.2914], ["O", 0.863, 0.3658, 0.044], ["O", 0.4948, 0.4367, 0.6662], ["Ga", 0.9561, 0.3186, 0.1801], ["Tb", 0.5485, 0.4681, 0.042], ["O", 0.3598, 0.0506, 0.7892], ["O", 0.5653, 0.9545, 0.5408], ["Ga", 0.339, 0.3186, 0.2544], ["O", 0.5199, 0.2104, 0.824], ["O", 0.172, 0.5042, 0.9585], ["O", 0.3046, 0.1888, 0.1728], ["O", 0.4894, 0.5019, 0.431], ["O", 0.4807, 0.0959, 0.016], ["O", 0.5722, 0.6537, 0.2636], ["Ga", 0.3515, 0.5723, 0.4778], ["O", 0.1503, 0.6652, 0.1629], ["Ga", 0.5004, 0.9623, 0.3981], ["Ga", 0.1786, 0.5467, 0.6746], ["Ga", 0.6674, 0.7169, 0.3768], ["O", 0.9709, 0.1903, 0.694], ["O", 0.7762, 0.135, 0.9458], ["Tb", 0.5406, 0.0579, 0.6958], ["O", 0.0134, 0.4154, 0.577], ["O", 0.3904, 0.6702, 0.5934], ["Ga", 0.7729, 0.4257, 0.7422], ["O", 0.562, 0.8708, 0.0911], ["Ga", 0.6582, 0.9209, 0.2142], ["Ga", 0.1921, 0.182, 0.0583], ["O", 0.2987, 0.5881, 0.7846], ["O", 0.4569, 0.4106, 0.1993], ["O", 0.8422, 0.2097, 0.2226], ["O", 0.3412, 0.0325, 0.406], ["Tb", 0.8307, 0.9573, 0.8168], ["O", 0.472, 0.1885, 0.5764], ["Tb", 0.028, 0.0571, 0.5539], ["O", 0.7758, 0.7969, 0.2095], ["Ga", 0.53, 0.3578, 0.7914], ["O", 0.13, 0.7898, 0.9759], ["Ga", 0.2627, 0.4041, 0.8801], ["Ga", 0.3457, 0.8959, 0.7998], ["O", 0.7772, 0.8474, 0.9607], ["O", 0.6321, 0.2892, 0.08], ["O", 0.7485, 0.0546, 0.6646], ["O", 0.7385, 0.8107, 0.7173], ["Ga", 0.8211, 0.2767, 0.3785], ["Ga", 0.3914, 0.1557, 0.8981], ["O", 0.7099, 0.0483, 0.1332], ["O", 0.1736, 0.9144, 0.5685], ["O", 0.1718, 0.3979, 0.7469], ["O", 0.2371, 0.4936, 0.5409], ["O", 0.6524, 0.2323, 0.3464], ["Ga", 0.8158, 0.1902, 0.629], ["Tb", 0.9797, 0.4939, 0.9758], ["O", 0.4274, 0.4248, 0.8999], ["O", 0.2629, 0.2524, 0.9366], ["O", 0.624, 0.982, 0.8547], ["O", 0.1778, 0.1786, 0.5137], ["O", 0.9888, 0.8896, 0.1636], ["O", 0.8708, 0.1741, 0.4875], ["O", 0.4698, 0.8625, 0.7097], ["Tb", 0.7679, 0.8948, 0.5439], ["O", 0.8192, 0.7077, 0.4357], ["O", 0.7519, 0.4114, 0.4387], ["Ga", 0.0236, 0.3382, 0.7086], ["Ga", 0.7752, 0.7373, 0.0671], ["Ga", 0.0922, 0.8238, 0.6689], ["O", 0.4167, 0.6044, 0.0866], ["O", 0.32, 0.6184, 0.331], ["O", 0.9831, 0.0008, 0.9313], ["O", 0.0355, 0.4474, 0.1416], ["O", 0.7897, 0.5479, 0.6516], ["O", 0.9576, 0.9171, 0.6736], ["Ga", 0.5077, 0.7289, 0.1286], ["Ga", 0.0353, 0.762, 0.0877], ["Ga", 0.1287, 0.9384, 0.925], ["Tb", 0.1397, 0.3511, 0.4482], ["O", 0.9185, 0.6595, 0.0476], ["O", 0.0215, 0.6039, 0.3542], ["O", 0.3726, 0.2905, 0.4018], ["Tb", 0.5951, 0.7978, 0.8812], ["O", 0.1621, 0.8358, 0.3405], ["O", 0.3986, 0.8057, 0.917], ["O", 0.638, 0.6526, 0.0318], ["O", 0.0778, 0.6695, 0.6572], ["O", 0.62, 0.7192, 0.5314], ["O", 0.4051, 0.8264, 0.4312], ["O", 0.044, 0.1952, 0.1093], ["Ga", 0.6915, 0.6699, 0.6668], ["Ga", 0.2582, 0.7441, 0.2578], ["Ga", 0.6742, 0.1984, 0.2022], ["Tb", 0.5675, 0.3376, 0.4913], ["O", 0.1844, 0.8811, 0.7905], ["O", 0.9233, 0.9349, 0.4442], ["O", 0.6765, 0.3995, 0.8698], ["O", 0.9682, 0.3507, 0.3413], ["O", 0.5287, 0.026, 0.2636], ["O", 0.7095, 0.3065, 0.657], ["O", 0.3634, 0.8138, 0.1753], ["Ga", 0.4404, 0.5805, 0.7136], ["Ga", 0.6351, 0.0616, 0.9853], ["O", 0.5794, 0.6384, 0.7714], ["O", 0.2271, 0.0301, 0.0127], ["Ga", 0.7485, 0.2886, 0.9718], ["Tb", 0.9572, 0.797, 0.3299], ["Ga", 0.459, 0.5421, 0.2842], ["Tb", 0.3868, 0.9992, 0.1373], ["Tb", 0.9135, 0.0522, 0.093], ["Tb", 0.2779, 0.665, 0.9654], ["O", 0.9205, 0.406, 0.8099], ["O", 0.6504, 0.8751, 0.3647]]}, "run_times": ["r²SCAN and HSE06 on the channel's crystal in our DFT code (8 atoms): 8 s on 16 vCPUs (Intel Xeon).", "melt, quench and vibrations of the glass with PET-MAD, 6 runs (115 atoms): 1,170 to 2,497 s each on 4 vCPUs (AMD EPYC, Intel Xeon).", "r²SCAN relaxation of the glass in our DFT code, 6 runs (115 atoms): 179 to 767 s each on 16 vCPUs (Intel Xeon).", "levels of the glass in our DFT code, once with HSE06 and twice with dielectric-dependent PBE0, 6 runs (115 atoms): 615 to 2,242 s each on 16 vCPUs (Intel Xeon).", "melt and quench of the insulator on the channel with PET-MAD, 10 runs (280 atoms): 1,416 to 3,960 s each on 16 vCPUs (AMD EPYC).", "r²SCAN relaxation of the stack in our DFT code, 10 runs (376 atoms): 241 to 422 s each on 16 vCPUs (Intel Xeon)."]}